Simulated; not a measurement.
{"formula": "Ba4Ta2O9", "space_group": "P6_3/m", "property": "core-level binding energy in X-ray photoemission", "of": {"line": "O 1s"}, "method": {"name": "HSE06 without the valence electrons' spin–orbit coupling, with a core electron taken out of one atom in a supercell of 90 atoms, and the valence electrons relaxed (ΔSCF)", "program": "dft", "known_error": "In our tests without moments, this calculation in HSE06 missed 25 measured lines of B to Ti by 0.45 eV on average, mostly on the low side."}, "notes": ["The hole leaves the supercell charged. The DFT code adds 0.42 eV for its periodic images, with the electrons' permittivity of 3.4 to 3.8 that it gives in r²SCAN.", "Counted from the valence band's top, an energy tells as much of that top as of the atom's charge, and a spectrum that is counted from the Fermi level would lie higher.", "The sites of O are numbered as the structure lists them, and a value without a site is the mean over its atoms.", "The energies are the calculation's own, with no measured line to set their scale. In the supercell, the DFT code's search for a lower state of the electrons was off. Satellites, vibrations and surfaces are left out.", "The remaining notes are on the crystal's structure and ground state.", "In a wide-gap oxide of Ti, V, Nb, Ta, Mo or W, the gap in r²SCAN is typically 0 to 15% below the measured edge of absorption, by our tests."], "structure": {"cell": {"a": 6.095, "c": 16.527}, "sites": [["Ba", "2a", 0, 0, 0.25], ["Ba", "2b", 0, 0, 0], ["Ba", "4f", "1/3", "2/3", 0.1336], ["Ta", "4f", "1/3", "2/3", 0.6596], ["O", "6h", 0.4739, 0.046, 0.25], ["O", "12i", 0.1089, 0.3562, 0.6084]], "relaxed_in": "r²SCAN", "starting_structure": "a calculated one from the Materials Project"}, "values": {"binding_energy_from_the_valence_band_top_eV": 526.26, "binding_energy_from_the_valence_band_top_by_site_eV": {"O1": 526.17, "O2": 526.31}, "counted_from": "the valence band's top"}, "ground_state": {"method": "r²SCAN", "program": "dft", "energy_above_hull_meV_per_atom": 0, "magnetic_order": "none"}, "notes_on_the_results": {"notes": ["The same calculation in plain r²SCAN gives a mean of 527.67 eV. Part of that difference is the core's own, and alike in all of the element's crystals."]}, "run_times": {"this_property": ["HSE06 single point (30 atoms, 12 k-points): 22 s on 16 vCPUs (AMD EPYC).", "r²SCAN DFPT permittivity and Born charges with their ground state (30 atoms, 32 k-points, 32-point k-mesh for the density and further k-points of its own for the field's response): 15 s on 16 vCPUs (AMD EPYC).", "pydefect, image-charge correction: 2 s on 4 vCPUs (AMD EPYC).", "HSE06 ΔSCF core-level binding energy from a ground state and a spin-polarised core-hole run, 2 runs (90 atoms, 4 k-points): 40 to 42 min each on 32 vCPUs (Intel Xeon).", "r²SCAN single point (30 atoms, 12 k-points): 11 s on 4 vCPUs (AMD EPYC).", "r²SCAN ΔSCF core-level binding energy from a ground state and a spin-polarised core-hole run, 2 runs (90 atoms, 4 k-points): 1.8 min each on 16 vCPUs (AMD EPYC).", "Together these used 45 vCPU-hours."]}}